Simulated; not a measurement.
{"formula": "Ba2PdAu3In4", "space_group": "P-4m2", "property": "plasma frequency and Fermi velocity", "method": {"name": "r²SCAN", "program": "The DFT code and BoltzTraP2 26.3.1", "known_error": "In our tests on 28 metals, its plasma frequencies missed the measured ones by 13% in the median and were mostly too high, most of all in the magnets Fe and FeSn, at 1.7 and 2.6 times the measured."}, "notes": ["BoltzTraP2 interpolated the bands from 216 irreducible k-points. The sums over the Fermi surface are at 300 K, without spin–orbit coupling. The plasma frequency is Drude's, unscreened. All electrons are taken to have one mean free path λ, which isn't calculated. Correlations that make electrons heavier are left out."], "values": {"plasma_frequency_eV": 4.21, "rms_fermi_velocity_1e5_m_per_s": 5.74, "resistivity_times_mean_free_path_1e-16_ohm_m2": 16.8, "lowest_plasma_frequency_eV": 3.45, "highest_plasma_frequency_eV": 4.54, "resistivity_times_mean_free_path_along_best_axis_1e-16_ohm_m2": 14.1, "resistivity_times_mean_free_path_along_worst_axis_1e-16_ohm_m2": 27.4}, "structure": {"cell": {"a": 4.853, "c": 11.031}, "sites": [["Ba", "2g", 0, 0.5, 0.2412], ["Pd", "1a", 0, 0, 0], ["Au", "1b", 0.5, 0.5, 0], ["Au", "2g", 0, 0.5, 0.6334], ["In", "1c", 0.5, 0.5, 0.5], ["In", "1d", 0, 0, 0.5], ["In", "2g", 0, 0.5, 0.8857]], "relaxed_in": "r²SCAN", "starting_structure": "a calculated one from the Alexandria database"}, "ground_state": {"method": "r²SCAN", "program": "dft", "energy_above_hull_meV_per_atom": 10, "magnetic_order": "none"}, "notes_on_the_results": {"notes": ["The plasma frequency is 4.54 eV in the ab plane and 3.45 along c, with a root mean square of 4.21. On their own k-mesh, these sums have 0.54 states per eV and atom at the Fermi level.", "The resistivity times λ is 14.1 × 10⁻¹⁶ Ω m² in the ab plane and 27.4 along c, with a harmonic mean of 16.8."]}, "run_times": {"this_property": ["r²SCAN single point with band energies (10 atoms, 192 k-points, bands at 40 k-points): 40 s on 4 vCPUs (AMD EPYC).", "r²SCAN single point with band energies, 4 runs (10 atoms, 192 k-points): from 15 s (bands at 90 k-points) to 45 s (bands at 320 k-points) on 16 vCPUs (AMD EPYC), summing to 2.0 min.", "BoltzTraP2, band interpolation and Boltzmann transport, 3 runs (10 atoms, 8 bands): from 4 s (40 irreducible k-points) to 8 s (90 irreducible k-points) on 4 vCPUs (Intel Xeon), summing to 17 s.", "Together these used 36 vCPU-minutes."]}}